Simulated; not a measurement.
{"formula": "La7Pt4Au", "space_group": "Cm", "property": "relaxed structure and formation energy", "method": {"name": "r²SCAN", "program": "our DFT code", "known_error": "On alloys and other crystals with few anions or none in our tests, it missed measured formation enthalpies by 0.05 eV per atom and volumes by 1.5% on average. Its competing phases and elements may have used any of our builds. Put on one zero, their energies agreed within 0.13 meV per atom in nine of ten, but about one magnetic run in fifty ended in another state."}, "notes": ["A learned potential took the relaxation's first steps, and DFT finished it. No distortion of lower symmetry was looked for, except any that an order of spins or orbitals brings, so the crystal may be unstable against one.", "The values with spin–orbit coupling rest on a further run, with no atom moved. All the others leave it out. In our tests on six compounds, our DFT code and VASP differed by 0.01 eV per atom on average in the coupling's effect on the formation energy.", "The hull is built from a list of measured and predicted phases of these elements, in the same method. Most of those were relaxed by a learned potential and then loosely by DFT, which in a few left the potential's cell as it was.", "In our tests the cohesive energies of 22 transition metals missed by 0.4 eV per atom on average, and a compound carries its elements' errors in proportion.", "The states at the Fermi level are averaged over about 0.1 eV.", "A label such as La1 counts that element's sites, in the structure's order.", "The formation energy is relative to double hcp La, fcc Pt and fcc Au.", "Our list of phases has no other structure of this formula, so none was compared."], "values": {"formation_energy_eV_per_atom": -0.991, "energy_above_hull_meV_per_atom": 45, "cohesive_energy_eV_per_atom": 5.46, "band_gap_eV": 0.0, "states_at_fermi_level_per_eV_per_atom": 0.78, "unenhanced_sommerfeld_coefficient_mJ_per_K2_per_mol_of_atoms": 1.83, "density_g_per_cm3": 8.93, "volume_Å3_per_atom": 30.21, "magnetic_order": "none", "formation_energy_with_spin_orbit_eV_per_atom": -0.973, "band_gap_with_spin_orbit_eV": 0.0, "states_at_fermi_level_with_spin_orbit_per_eV_per_atom": 0.81, "dimensions_of_bonding": 3, "is_polar": true, "nearest_neighbours_Å": {"La–Pt": 2.89, "La–Au": 3.05}, "neighbours": {"La1": "4 Pt (3 at 2.94 and 1 at 3.07 Å) and 7 La at 3.90 to 4.11 Å", "La2": "3 Pt (1 at 2.92 and 2 at 2.95 Å), 1 Au at 3.10 Å and 3 La (1 at 3.74 and 2 at 3.95 Å)", "La3": "3 Pt (1 at 3.05 and 2 at 3.22 Å), 2 Au at 3.05 Å and 2 La at 3.74 and 3.81 Å", "La4 and La6": "5 Pt at 2.96 to 3.16 Å and 5 La at 3.77 to 3.96 Å", "La5": "2 Pt at 2.89 Å and 2 Au at 3.05 Å", "La7": "4 Pt (2 at 2.93 and 2 at 3.31 Å), 1 Au at 3.14 Å and 2 La at 3.77 and 3.90 Å", "Pt1 and Pt2": "6 La at 2.89 to 3.07 Å [octahedron, angles 84 to 97°]", "Pt3 and Pt4": "7 La at 2.94 to 3.31 Å", "Au": "6 La (4 at 3.05, 1 at 3.10 and 1 at 3.14 Å) [octahedron, angles 85 to 98°]"}, "lowest_mixture_of_other_formulas": [{"formula": "La4Pt3", "space_group": "R-3c", "share_of_atoms": 0.648, "formation_energy_eV_per_atom": -1.126, "structure_is_from": "Alexandria"}, {"formula": "La7Pt3", "space_group": "P6_3mc", "share_of_atoms": 0.185, "formation_energy_eV_per_atom": -0.844, "structure_is_from": "the Materials Project"}, {"formula": "LaAu", "space_group": "Cmcm", "share_of_atoms": 0.167, "formation_energy_eV_per_atom": -0.9, "structure_is_from": "the Materials Project"}], "energy_above_that_mixture_meV_per_atom": 45}, "structure": {"cell": {"a": 14.132, "b": 4.113, "c": 12.815, "beta": 103.29}, "sites": [["La", "2a", 0, 0, 0], ["La", "2a", 0.0881, 0, 0.5749], ["La", "2a", 0.2912, 0, 0.4328], ["La", "2a", 0.3914, 0, 0.7351], ["La", "2a", 0.5469, 0, 0.2788], ["La", "2a", 0.7012, 0, 0.8368], ["La", "2a", 0.7814, 0, 0.1388], ["Pt", "2a", 0.0462, 0, 0.7877], ["Pt", "2a", 0.1608, 0, 0.2075], ["Pt", "2a", 0.347, 0, 0.9661], ["Pt", "2a", 0.7419, 0, 0.6059], ["Au", "2a", 0.9251, 0, 0.366]], "relaxed_in": "r²SCAN", "before_relaxation": {"source": "a calculated one from the Alexandria database", "space_group": "Cm", "cell": {"a": 14.158, "b": 4.125, "c": 12.767, "beta": 103.1}, "sites": [["La", "2a", 0, 0, 0], ["La", "2a", 0.0822, 0, 0.5723], ["La", "2a", 0.2859, 0, 0.4318], ["La", "2a", 0.3883, 0, 0.7345], ["La", "2a", 0.5449, 0, 0.278], ["La", "2a", 0.6973, 0, 0.8338], ["La", "2a", 0.7806, 0, 0.1349], ["Pt", "2a", 0.0427, 0, 0.7861], ["Pt", "2a", 0.1596, 0, 0.2055], ["Pt", "2a", 0.3443, 0, 0.9644], ["Pt", "2a", 0.7381, 0, 0.6037], ["Au", "2a", 0.9205, 0, 0.3636]]}}, "notes_on_the_results": {"notes": ["No lower state came from starting with parallel or opposed spins."]}, "run_times": {"relaxation_and_ground_state": ["The learned potential PET-MAD, first guess at the structure, which DFT may not use (12 atoms): 11 s on 4 vCPUs (Intel Xeon).", "Our DFT code, r²SCAN single point, 2 runs (12 atoms): 54 s (108 k-points, light settings) and 96 s (36 k-points, spin-polarised) on 4 vCPUs (Intel Xeon).", "Our DFT code, r²SCAN single point, 22 runs (12 atoms): from 14 s to 58 s (both of those: 108 k-points, spin-polarised, light settings) on 16 vCPUs, summing to 9.6 min.", "Our DFT code, r²SCAN relaxation (12 atoms, 120 k-points, 5 steps): 31 s on 16 vCPUs (AMD EPYC).", "Our DFT code, r²SCAN single point with band energies (12 atoms, 120 k-points, bands at 180 k-points): 70 s on 16 vCPUs (Intel Xeon).", "Our DFT code, r²SCAN single point with density of states (12 atoms, 60 k-points, 480-point k-mesh for the density of states): 27 s on 16 vCPUs (AMD EPYC).", "Our DFT code, r²SCAN+SOC single point with density of states (12 atoms, 60 k-points, 480-point k-mesh for the density of states): 2.3 min on 16 vCPUs (AMD EPYC).", "Together these used 3.9 vCPU-hours."]}}